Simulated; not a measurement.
{"conductor": "Nb (bcc)", "space_group": "Im-3m (229)", "shape": "a free-standing (110) film", "atoms_in_the_bare_cut's_repeat": "Nb5", "cover_on_the_upper_face": "O", "nominal_thickness_nm_at_r²SCAN's_lattice": 1.17, "series": ["The (110) films of Nb (bcc), with O on the upper face", "Covers on the 1.17 nm (110) film of Nb (bcc)"], "about": "The ballistic conductance counts the channels that are open along the current, with the atoms at rest. It's the most that this perfect periodic structure could pass, with ideal contacts, and isn't a resistivity: a real line conducts far less once it's longer than a mean free path, and roughness can scatter its surface's states most.", "method": "Plane-wave PAW DFT in VASP, in r²SCAN, PBEsol and RPBE, at 450 eV, with the datasets O and Nb_pv, about 13 Å of vacuum and no dipole correction. The structure is r²SCAN's, and in PBEsol and RPBE it's scaled evenly to that method's own bulk volume, without being relaxed again. The self-consistent run, which gives the work function, has a Gaussian smearing of 0.06 eV, and k-points that span 60 Å or more. In its fixed potential we took the bands and their slopes at 1260 k-points in r²SCAN, on a mesh that is 3 times as fine near the Fermi level. Our own script then continued each level linearly across its cell of that mesh, found the chemical potential at 300 K, and averaged the number of open channels over the electrons' energies. The bulk's values are calculated likewise, along the same direction. The nominal thickness is that of a layer that holds the conductor's atoms at the bulk's mean volume for an atom. The adsorption energy is over the bare film and half of a molecule of O2, at 0 K and with no zero-point energy, so a negative one binds. 1 fΩ m² is 10⁻¹⁵ Ω m², and one quantum is 77.5 µS.", "structure_found_by": "It's a flat cut through the crystal. It keeps r²SCAN's bulk lattice along its plane, in the shortest repeat. PBEsol relaxed all its atoms, both as cut and from a shaken start with no symmetry. The shaken one ended no lower, to within 4 meV, so r²SCAN then relaxed the other. Longer repeats and other packings weren't searched, so it needn't be the lowest form, and a real film might reconstruct or break up. One O atom in each 2 of those repeats was then set on the upper face at 6 places in turn, and the whole film was shaken and relaxed in PBEsol. Those ended up to 0.00 eV apart, and r²SCAN relaxed the lowest, in any symmetry that it nearly had and that cost it no energy. Other coverages, other orders and starts beneath the face weren't tried. The cover has one atom in every 2 repeats of the bare film, or 6.4 per nm². It's perfectly ordered, so it changes the bands but scatters nothing. Its atoms lie 3.3 Å apart, in rows that are 4.7 Å apart and run at 55° to [1-1-1] and 0° to [001]. r²SCAN's relaxation has 0.1 eV of smearing, and k-points that span 40 Å or more. With those it also tried a start with parallel moments and one with mixed signs. No moment of 0.1 μB stayed that lowers the cell by 3 meV, so the final runs start with no spin.", "tests": "Our sums gave free electrons' exact conductance within 1% in one, two and three dimensions, but they can miscount at a node or a small gap, usually upwards, unless the mesh there is very fine. Several metals' bulk conductances are within about 1% of those that a second code, our DFT code, gave by another method, and CoSi's and CuAl2's within 3%. A finer mesh moved most tested bulks' by at most about 1%. In seven films, of Cu, Ru, Mo, NiAl, MoP, CoSi and NbAs, a cutoff of 600 eV, 5 Å more vacuum, denser k-points or a finer mesh for the bands moved r²SCAN's conductance by at most 1.1%, its excess energy by 0.4% and its work function by 0.03 eV (0.7%). ", "lab_check": "The conductance hasn't been checked against measurements. The work functions missed our check, on 24 clean faces of ten elements, in films of 1.5 nm or more, against Derry, Kern and Worth's recommended values (as arXiv:1902.07811 quotes them). On average r²SCAN's were 0.28 eV (5.9%) off, PBEsol's 0.20 eV (4.2%) and RPBE's 0.41 eV (8.7%), mostly too low, where our mark was 5%. Their changes between faces were 38 to 43% off, against a mark of 35%, though about 89% had the right sign.", "results": {"r²SCAN": {"ballistic_conductance_along": {"[1-1-1]": {"in_quanta_of_2e2_over_h_per_nm_of_width": 16.2, "per_area_of_the_cross_section_per_fOhm_m2": 1.07, "the_bulk's_per_fOhm_m2": 1.85, "over_the_bulk's": 0.577, "over_the_bare_film's": 0.781, "quanta_with_the_chemical_potential_shifted_by_eV": {"-0.2": 16.1, "-0.1": 16.2, "+0.1": 15.2, "+0.2": 15.2}, "conductivity_over_the_bulk's_if_all_states_had_one_lifetime": 0.349}, "[001]": {"in_quanta_of_2e2_over_h_per_nm_of_width": 19.8, "per_area_of_the_cross_section_per_fOhm_m2": 1.31, "the_bulk's_per_fOhm_m2": 1.91, "over_the_bulk's": 0.685, "over_the_bare_film's": 0.793, "quanta_with_the_chemical_potential_shifted_by_eV": {"-0.2": 21.0, "-0.1": 20.1, "+0.1": 19.6, "+0.2": 19.8}, "conductivity_over_the_bulk's_if_all_states_had_one_lifetime": 0.539}}, "density_of_states_at_the_chemical_potential_per_eV_and_atom_of_the_conductor": 1.26, "the_bulk's_density_of_states": 1.43, "mean_of_the_two_faces'_work_functions_eV": 4.68, "adsorption_energy_eV_per_atom": -4.66}, "PBEsol": {"lengths_scaled_by": 0.9894, "ballistic_conductance_along": {"[1-1-1]": {"in_quanta_of_2e2_over_h_per_nm_of_width": 16.1, "per_area_of_the_cross_section_per_fOhm_m2": 1.07, "the_bulk's_per_fOhm_m2": 1.92, "over_the_bulk's": 0.559, "over_the_bare_film's": 0.774, "quanta_with_the_chemical_potential_shifted_by_eV": {"-0.2": 16.6, "-0.1": 16.6, "+0.1": 15.2, "+0.2": 15.4}, "conductivity_over_the_bulk's_if_all_states_had_one_lifetime": 0.333}, "[001]": {"in_quanta_of_2e2_over_h_per_nm_of_width": 20.0, "per_area_of_the_cross_section_per_fOhm_m2": 1.33, "the_bulk's_per_fOhm_m2": 1.98, "over_the_bulk's": 0.675, "over_the_bare_film's": 0.797, "quanta_with_the_chemical_potential_shifted_by_eV": {"-0.2": 21.6, "-0.1": 20.8, "+0.1": 20.0, "+0.2": 19.6}, "conductivity_over_the_bulk's_if_all_states_had_one_lifetime": 0.517}}, "density_of_states_at_the_chemical_potential_per_eV_and_atom_of_the_conductor": 1.31, "the_bulk's_density_of_states": 1.44, "mean_of_the_two_faces'_work_functions_eV": 4.7, "adsorption_energy_eV_per_atom": -4.52}, "RPBE": {"lengths_scaled_by": 1.0061, "ballistic_conductance_along": {"[1-1-1]": {"in_quanta_of_2e2_over_h_per_nm_of_width": 15.9, "per_area_of_the_cross_section_per_fOhm_m2": 1.04, "the_bulk's_per_fOhm_m2": 1.84, "over_the_bulk's": 0.568, "over_the_bare_film's": 0.773, "quanta_with_the_chemical_potential_shifted_by_eV": {"-0.2": 16.2, "-0.1": 16.0, "+0.1": 15.0, "+0.2": 15.0}, "conductivity_over_the_bulk's_if_all_states_had_one_lifetime": 0.339}, "[001]": {"in_quanta_of_2e2_over_h_per_nm_of_width": 19.6, "per_area_of_the_cross_section_per_fOhm_m2": 1.29, "the_bulk's_per_fOhm_m2": 1.89, "over_the_bulk's": 0.68, "over_the_bare_film's": 0.792, "quanta_with_the_chemical_potential_shifted_by_eV": {"-0.2": 21.1, "-0.1": 20.0, "+0.1": 19.5, "+0.2": 19.2}, "conductivity_over_the_bulk's_if_all_states_had_one_lifetime": 0.525}}, "density_of_states_at_the_chemical_potential_per_eV_and_atom_of_the_conductor": 1.38, "the_bulk's_density_of_states": 1.55, "mean_of_the_two_faces'_work_functions_eV": 4.48, "adsorption_energy_eV_per_atom": -4.12}}, "agreement_on_the_conductance_per_area": {"[1-1-1]": {"range_across_methods_as_percent_of_their_mean": 3, "it_is": "below the bulk's in every method"}, "[001]": {"range_across_methods_as_percent_of_their_mean": 4, "it_is": "below the bulk's in every method"}}, "inside_the_film": {"about": "In r²SCAN. The shares of the conductance along [1-1-1] weigh each state by its projections on the atoms' spheres, which favour d orbitals.", "layers": 5, "spacings_of_the_top_layers_in_the_bulk_and_here_A": [[2.347, 2.349], [2.348, 2.321], [2.348, 2.358]], "the_cover": {"atoms_per_nm2": 6.4, "height_over_the_conductor's_highest_atom_A": 1.09, "bonds_within_1.25_times_its_shortest_A": {"Nb": [2.08, 2.08, 2.11]}, "percent_of_the_conductance": 1.3}, "percent_of_the_conductance_by_layer_from_the_top": [["Nb2", 17.5], ["Nb2", 18.6], ["Nb2", 21.6], ["Nb2", 18.4], ["Nb2", 22.7]]}, "structure_in_r²SCAN": {"repeat_A": [[1.9167, 2.7107, 0.0], [-3.8334, 2.7106, 0.0]], "currents'_directions": {"[1-1-1]": [1.0, 0.0, 0.0], "[001]": [0.577, 0.816, 0.0]}, "atoms_A": [["Nb", 0.109, -0.041, 7.624], ["Nb", 1.06, 1.32, 9.868], ["Nb", 0.104, -0.038, 12.258], ["Nb", 1.075, 1.309, 14.564], ["Nb", 0.058, -0.005, 16.781], ["Nb", -0.856, 2.675, 7.635], ["Nb", 0.103, 4.029, 9.871], ["Nb", -0.864, 2.68, 12.198], ["Nb", 0.103, 4.029, 14.534], ["Nb", -0.831, 2.656, 17.015], ["O", -1.287, 0.946, 18.102]]}, "run_times": ["r²SCAN relaxation of a bulk crystal, in VASP, 2 runs (1 atoms): 17 to 34 s each on 16 vCPUs (AMD EPYC).", "r²SCAN bands of a bulk crystal, in VASP (1 atoms): 292 s on 16 vCPUs (Intel Xeon).", "PBEsol relaxation of a bulk crystal, in VASP, 2 runs (1 atoms): 4 to 11 s each on 16 vCPUs (AMD EPYC).", "PBEsol bands of a bulk crystal, in VASP (1 atoms): 96 s on 16 vCPUs (AMD EPYC).", "RPBE relaxation of a bulk crystal, in VASP, 2 runs (1 atoms): 6 to 15 s each on 16 vCPUs (AMD EPYC, Intel Xeon).", "RPBE bands of a bulk crystal, in VASP (1 atoms): 129 s on 16 vCPUs (AMD EPYC).", "PBEsol relaxation of a film, in VASP, 9 runs (5 to 11 atoms): 102 to 2,025 s each on 16 vCPUs (AMD EPYC, Intel Xeon).", "r²SCAN relaxation of a film, in VASP, 2 runs (5 to 11 atoms): 284 to 4,290 s each on 16 vCPUs (AMD EPYC, Intel Xeon).", "r²SCAN single point of a film, in VASP, 5 runs (5 to 11 atoms): 312 to 3,370 s each on 16 vCPUs (AMD EPYC, Intel Xeon).", "r²SCAN bands of a film, in VASP, 2 runs (5 to 11 atoms): 5,090 to 12,356 s each on 16 vCPUs (AMD EPYC, Intel Xeon).", "r²SCAN single point of a bulk crystal, in VASP (1 atoms): 78 s on 16 vCPUs (AMD EPYC).", "PBEsol bands of a film, in VASP, 2 runs (5 to 11 atoms): 1,895 to 4,513 s each on 16 vCPUs (Intel Xeon).", "PBEsol single point of a bulk crystal, in VASP (1 atoms): 40 s on 16 vCPUs (Intel Xeon).", "RPBE bands of a film, in VASP, 2 runs (5 to 11 atoms): 2,547 to 5,834 s each on 16 vCPUs (AMD EPYC, Intel Xeon).", "RPBE single point of a bulk crystal, in VASP (1 atoms): 26 s on 16 vCPUs (AMD EPYC).", "PBEsol relaxation of a film, in VASP, which ended unfinished (11 atoms): 2,548 s on 16 vCPUs (AMD EPYC).", "r²SCAN relaxation of a molecule, in VASP, 2 runs (2 atoms): 24 to 63 s each on 16 vCPUs (AMD EPYC).", "r²SCAN single point of a molecule, in VASP (2 atoms): 34 s on 16 vCPUs (AMD EPYC).", "PBEsol single point of a film, in VASP (5 atoms): 134 s on 16 vCPUs (AMD EPYC).", "PBEsol relaxation of a molecule, in VASP, 2 runs (2 atoms): 14 to 30 s each on 16 vCPUs (AMD EPYC).", "PBEsol single point of a molecule, in VASP (2 atoms): 14 s on 16 vCPUs (AMD EPYC).", "RPBE single point of a film, in VASP (5 atoms): 106 s on 16 vCPUs (AMD EPYC).", "RPBE relaxation of a molecule, in VASP, 2 runs (2 atoms): 17 to 28 s each on 16 vCPUs (AMD EPYC).", "RPBE single point of a molecule, in VASP (2 atoms): 13 s on 16 vCPUs (AMD EPYC)."]}